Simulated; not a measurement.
{"formula": "Zn3SeS2", "space_group": "Cc", "property": "point defect", "of": {"defect": "Li on Zn's site", "site": ["Zn", "4a", 0.0152, 0.2437, 0.5009]}, "method": {"name": "r²SCAN supercell at one k-point, searched from several starting structures in PBEsol, corrected for its size, and set against HSE06's band edges", "program": "VASP 6.6.1, with our DFT code for the band edges and the permittivity, and pydefect 0.10.1 for the correction", "known_error": "Twenty-four acceptors' levels were 0.26 eV from measured ones on average, and mostly too deep; formation energies were 0.5 eV off for Schottky and Frenkel pairs, nearly all in halides, and a like calculation of neutral oxygen vacancies was 0.8 eV off."}, "notes": ["The remaining notes are on the crystal's structure and ground state.", "The gap in r²SCAN is typically 20 to 30% too narrow, by our tests."], "caution": "Some of these results are doubtful; see the notes after them.", "structure": {"cell": {"a": 6.712, "b": 11.63, "c": 6.71, "beta": 109.46}, "sites": [["Zn", "4a", 0, 0.0828, 0], ["Zn", "4a", 0.0152, 0.2437, 0.5009], ["Zn", "4a", 0.0183, 0.4102, 0.0132], ["Se", "4a", 0.386, 0.0848, 0.1288], ["S", "4a", 0.3857, 0.2524, 0.6301], ["S", "4a", 0.3865, 0.417, 0.1297]], "relaxed_in": "r²SCAN", "starting_structure": "a calculated one from the Alexandria database"}, "values": {"host_band_gap_eV": 2.98, "stable_charges": [0, -1], "transition_levels": [{"charges": "0/-1", "above_valence_band_eV": 0.1, "below_conduction_band_eV": 2.89, "kind": "shallow acceptor"}], "formation_energy_with_fermi_level_at_valence_band_top_eV": {"+1": 1.79, "0": 1.34, "-1": 1.43}, "formation_energy_with_fermi_level_in_mid_gap_eV": -0.06, "growth_for_these_energies": {"favours_the_defect": "most", "chemical_potentials_from_elements_at_0_K_eV": {"Li": -2.14, "Zn": -1.7}, "in_equilibrium_with": ["the phases into which the crystal would decompose, in its place", "elemental Se", "solid ZnSe from the Materials Project", "solid Li₂Se from the Materials Project"]}}, "ground_state": {"method": "r²SCAN", "program": "our DFT code", "energy_above_hull_meV_per_atom": 6, "magnetic_order": "none"}, "notes_on_the_results": {"notes": ["Charges from +1 to −1 were calculated, in a supercell of 48 atoms whose images lie 10.3 Å apart. There, at one mean-value k-point, away from Γ, VASP relaxed eleven defect structures with PBEsol, and then, with r²SCAN, the best at each charge that the defect held. A relaxation stops, often at its first step in the second functional, once it is predicted to gain under 4 meV more in the first or 8 meV in the second, and that gain is counted. One that runs out of steps may have up to 50 meV left. The size correction (after Kumagai and Oba) uses a static permittivity of 8.9. Of three sites it is on the one that is lowest at a charge of −1, by 0.03 and 0.08 eV in PBEsol. Its other charges were started only there, and on another site its levels may differ.", "Aligned by the mean electrostatic potential, HSE06's valence-band top lies 0.40 eV below r²SCAN's, and its conduction-band bottom 0.21 eV above r²SCAN's, whose gap is 2.37 eV with the supercell's settings. Unless it is said below, a deep level stays put while those edges move, so its depth changes by that edge's shift.", "The level (0/−1) is shallow: no deeper state of its hole was found by a search that began in PBEsol, and a hydrogen-like model with a calculated band mass of 0.56 free-electron masses binds it by roughly 0.096 eV. No positive state was found to be stable in the gap (though the crossing (+1/−1) lies only 0.18 eV inside the valence band).", "At a charge of −1, it has 3 S at 2.38 Å and 1 Se at 2.48 Å, where Zn had 3 S at 2.35 Å and 1 Se at 2.44 Å.", "At a charge of +1 it or the atoms near it can rearrange, but the best such structure that was found misses being stable by 0.46 eV where it comes nearest: it has 3 S at 2.25 to 2.37 Å and 1 Se at 2.37 Å, where Zn had 3 S at 2.35 Å and 1 Se at 2.44 Å, and lies 0.5 Å off the site, and 2 S atoms have moved 0.8 to 1.0 Å off their sites, and two S have formed a bond of 2.14 Å.", "These energies put the crystal 6 meV per atom above its competing phases of other formulas, which is within the functional's error, so it is taken as level with them, which narrows the chemical potentials' range or fixes them.", "With the Fermi level less than 1.55 eV below the conduction-band bottom its energy is below zero, so it would form until it had pushed the Fermi level back.", "Only the nearest neighbours are listed, so longer bonds may be left out. HSE06 often makes so wide a gap too narrow, by a few tenths of an eV or, in the widest, by over 2 eV, so levels may lie further from one edge or both than is given, and one just inside the true gap may be missed. The edges' error also passes into the formation energies of charged states, and of those with a shallow or localised carrier."]}, "run_times": {"this_property": ["Our DFT code, r²SCAN single point (12 atoms, 36 k-points): 7 s on 4 vCPUs (Intel Xeon 6975P-C).", "Our DFT code, HSE06 single point with band energies (12 atoms, 36 k-points, bands at 1 k-point): 80 s on 16 vCPUs (AMD EPYC).", "Our DFT code, r²SCAN single point with band energies (12 atoms, 100 k-points, bands at 4 k-points): 27 s on 4 vCPUs (AMD EPYC).", "Our DFT code, r²SCAN DFPT Γ-point phonons, permittivity and Born charges with their ground state (12 atoms, 4×4×4 k-mesh, further k-points of its own for the field's response): 79 s on 16 vCPUs (AMD EPYC).", "pydefect, finite-size charge corrections, 10 runs: 2 s each on 4 vCPUs, summing to 20 s.", "Its runs, timed or not, include those on the perfect crystal, and any on an element, but not those behind its hull of competing phases."]}}